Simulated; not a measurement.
{"formula": "MoO3", "space_group": "Pnma", "property": "band gap under pressure", "method": {"name": "r²SCAN+rVV10, from cells of slightly less and more volume with the shape and atoms relaxed, at 0 K", "program": "dft", "known_error": "In our tests of r²SCAN on nine mostly stiff crystals without moments, the gap's dE/d ln V was on average 1.0 eV from the measured one and its dE/dP 7 meV per GPa, though a soft crystal's error per GPa can be many times that."}, "notes": ["Its molecules, chains or layers are only weakly bound to one another, so the modulus, and any slope per GPa, is rough.", "The remaining notes are on the crystal's structure and ground state.", "A real form can lie above another if it is made at high pressure or temperature. DFT can also misrank two forms, as r²SCAN puts rutile above anatase, and hcp Co above bcc.", "The gap in r²SCAN+rVV10 is typically 20 to 30% too narrow, by our tests."], "caution": "Some of these results are doubtful; see the notes after them.", "values": {"gap_slope_with_pressure_meV_per_GPa": -15.5, "gap_slope_with_log_volume_eV": 0.64, "least_direct_gap_slope_with_log_volume_eV": 1.39, "hydrostatic_bulk_modulus_GPa": 41.4}, "structure": {"cell": {"a": 13.766, "b": 3.677, "c": 3.907}, "sites": [["Mo", "4c", 0.105, 0.25, 0.0779], ["O", "4c", 0.0889, 0.25, 0.5205], ["O", "4c", 0.2256, 0.25, 0.0345], ["O", "4c", 0.4338, 0.25, 0.4999]], "relaxed_in": "r²SCAN+rVV10", "starting_structure": "a measured one from the Crystallography Open Database"}, "ground_state": {"method": "r²SCAN+rVV10", "program": "dft", "energy_above_hull_meV_per_atom": 24, "band_gap_eV": 2.32, "magnetic_order": "none"}, "notes_on_the_results": {"notes": ["With 2% less and more volume (steps of 0.02 in ln V), and the shape and atoms relaxed, the pressure changes by +0.94 and −0.72 GPa, which is a bulk modulus of 41.4 GPa. Each 1% of volume changes a by 0.89%, b by 0.00% and c by 0.12%.", "The r²SCAN+rVV10 gap changes by −9 meV when squeezed and by +16 meV when stretched, so dE/d ln V is 0.64 eV and dE/dP is −15.5 meV per GPa. The two sides differ, so that slope is rough.", "The least direct gap changes by −29 meV when squeezed and by +27 meV when stretched, so its dE/d ln V is 1.39 eV and its dE/dP is −33.6 meV per GPa.", "A slope of under 1 eV in the volume is within the method's error, so even its sign is unsure.", "The remaining notes are on the crystal's structure and ground state.", "The crystal lies 24 meV per atom above another structure of this formula, in space group P2_1/c."]}, "run_times": {"this_property": ["r²SCAN+rVV10 relaxation in a fixed cell, 6 runs (16 atoms, 196 k-points): from 12 s (1 step) to 49 s (6 steps) on 16 vCPUs (AMD EPYC), summing to 3.1 min.", "r²SCAN+rVV10 single point with band energies, 3 runs (16 atoms, 50 k-points): from 6 s to 7 s (both of those: bands at 43 k-points) on 16 vCPUs (AMD EPYC), summing to 19 s.", "Together these used 55 vCPU-minutes."]}}